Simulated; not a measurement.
{"material": "amorphous Hf₆₀Y₃₀Al₁₀ oxynitride with 50% N", "nominal_atomic_percent": {"Al": 4.1, "Hf": 24.59, "N": 29.51, "O": 29.51, "Y": 12.3}, "how_its_cells_were_made": "The learned potential PET-MAD-S 1.6 cooled 6 melts of about 101 atoms (starting temperature 4400 to 4500 K) at 97 to 99 K/ps, with its pressure corrected to DFT's, to 45% of their starting temperature, and then to 300 K in a few ps. VASP, in r²SCAN+rVV10 without spin, then relaxed each glass's atoms and volume at 0 K. Springs kept the hot anions from pairing. So fast a quench leaves more disorder than a real glass has, and the composition may really crystallise or unmix.", "cell": "Number 2 of 6. One cell's values scatter about the glass's.", "atoms_in_the_cell": {"Al": 4, "Hf": 24, "N": 29, "O": 30, "Y": 13}, "structure": {"method": "A learned potential's quench, last relaxed in r²SCAN+rVV10 by our DFT code.", "cubic_cell_side_angstrom": 11.101, "positions_angstrom": {"Al": [[7.31, 2.21, 6.85], [6.9, 6.98, 10.22], [0.69, 0.2, 5.27], [8.48, 6.83, 2.66]], "Hf": [[4.39, 2.15, 0.58], [11.09, 8.97, 7.81], [4.78, 2.57, 8.22], [1.75, 8.53, 10.58], [2.77, 8.55, 6.26], [6.0, 1.56, 3.27], [1.51, 2.6, 10.45], [1.01, 1.74, 2.4], [4.51, 5.08, 10.0], [5.49, 7.71, 4.03], [7.5, 2.25, 9.98], [9.9, 7.71, 10.47], [7.69, 5.09, 8.25], [4.81, 5.57, 6.82], [2.09, 7.41, 3.2], [7.62, 10.24, 9.22], [8.83, 1.44, 4.47], [1.82, 5.35, 0.84], [4.34, 7.48, 0.84], [2.44, 3.23, 5.97], [3.41, 4.29, 3.28], [10.66, 10.88, 10.37], [9.04, 1.48, 1.42], [2.44, 0.31, 7.88]], "N": [[1.25, 10.16, 9.32], [9.29, 6.0, 4.06], [3.48, 8.35, 4.35], [6.75, 1.15, 8.29], [8.32, 3.14, 0.57], [3.84, 4.57, 5.15], [3.67, 4.3, 8.21], [3.6, 7.12, 7.38], [6.36, 3.78, 7.1], [5.97, 6.29, 8.67], [9.51, 9.51, 9.17], [5.64, 3.16, 10.3], [4.63, 0.42, 4.09], [0.37, 7.51, 9.25], [6.08, 6.56, 5.58], [3.75, 9.98, 7.39], [8.3, 0.43, 10.82], [5.74, 6.13, 0.27], [8.7, 5.79, 6.79], [4.92, 3.16, 2.29], [0.61, 3.46, 1.07], [8.56, 6.25, 9.9], [10.86, 0.54, 1.24], [2.92, 6.48, 10.49], [3.52, 6.12, 2.17], [7.9, 0.5, 2.79], [0.89, 4.49, 6.56], [3.69, 1.66, 6.81], [6.77, 8.84, 10.43]], "O": [[1.32, 5.42, 3.0], [8.82, 3.45, 8.96], [2.58, 1.31, 1.2], [8.87, 5.55, 1.48], [6.93, 1.28, 5.34], [3.75, 9.01, 10.57], [10.2, 2.35, 3.24], [6.6, 9.44, 7.63], [1.11, 7.53, 6.75], [5.22, 8.82, 2.13], [11.03, 9.13, 0.45], [6.77, 6.38, 2.96], [0.71, 4.16, 9.48], [8.71, 8.49, 2.06], [2.29, 8.6, 1.61], [7.53, 3.19, 3.58], [9.75, 8.46, 6.43], [3.18, 1.58, 9.56], [10.13, 11.05, 4.75], [3.12, 3.85, 0.08], [0.36, 8.1, 3.85], [5.38, 0.57, 1.39], [1.41, 0.05, 3.64], [8.99, 2.45, 6.28], [0.96, 1.56, 6.43], [2.03, 2.88, 3.91], [6.54, 9.15, 4.81], [0.08, 1.57, 9.43], [1.24, 10.14, 6.49], [0.12, 6.34, 0.51]], "Y": [[5.4, 10.9, 6.07], [9.85, 4.55, 10.76], [10.69, 3.03, 7.6], [1.78, 5.88, 8.23], [10.38, 4.56, 2.84], [7.66, 7.99, 6.41], [3.55, 10.48, 2.61], [6.79, 4.52, 1.57], [7.5, 4.94, 4.99], [10.54, 9.68, 2.73], [10.58, 6.45, 5.74], [7.0, 9.91, 1.41], [4.83, 8.49, 8.72]]}}, "density": {"method": "The volume that VASP's r²SCAN+rVV10 gave after the learned potential's quench.", "known_error": "It was 4% from the measured density (root mean square) in 45 oxide glasses and dense films.", "g_per_cm3": 7.81}, "thermal_conductivity": {"method": "Calculated by the harmonic theory of Allen and Feldman, in r²SCAN+rVV10 without spin, by our plane-wave PAW DFT code. That relaxed the cell's atoms again at its volume, to 0.003 eV/Å, and found its force constants by perturbation theory, at 500 eV and Γ. They were interpolated to 4×4×4 wavevectors, with the long-ranged forces of the Born charges. A mode's diffusivity sums its couplings to the others by the heat flux, and we gave that sum's delta function a Gaussian's standard deviation of 1.1 meV, which is four spacings of the lower half of the modes. The modes have Bose–Einstein statistics, and the structure is frozen at every temperature. Anharmonicity, the long free paths of sound waves, any electrons' heat and a film's interfaces are left out.", "known_error": "It usually reads low, and it failed its check on films. For about 55 bulk oxide glasses at room temperature, it gave a median 0.8 of the measured value, and 0.65 to 1.1 for eight in ten. About a quarter of those were measured as diffusivities, which we multiplied by our own heat capacities. For 19 oxide and nitride films the median was 0.8 too, but that range was 0.5 to 1.6, and it predicted the changes between one laboratory's films no better than assuming none. In–Zn and In–Ga–Zn oxides read 0.45 to 0.75, and no oxide of Hf or Zr could be checked. Other temperatures are nearly unchecked, and the cold values can be much lower still, as Si₃N₄'s was at 100 K.", "cautions": ["Some of these results are doubtful; see the notes after them."], "at_300_k_w_per_m_k": 0.734, "along_x_y_and_z_at_300_k_w_per_m_k": [0.741, 0.706, 0.755], "by_temperature_w_per_m_k": {"100 K": 0.386, "150 K": 0.515, "200 K": 0.612, "250 K": 0.683, "300 K": 0.734, "400 K": 0.799, "500 K": 0.835, "600 K": 0.857}, "notes_on_the_results": {"cautions": ["In this cell, the Bragg reflections are near or over our limit for a glass, so there may be some crystalline order."]}}, "dielectric_response": {"method": "Perturbation theory in r²SCAN+rVV10 by our DFT code, on a shifted 2×2×2 mesh, with the ions' part from the harmonic modes at Γ. One soft mode can dominate that part in a cell.", "known_error": "These weren't themselves checked against measurements. In 356 oxide cells both constants were a median 2% above those of a method in VASP, whose static constant erred by about 25% against measured oxides. That one was 1.6 to 1.8 times too high for five of nine films with much La or Zr, and only 0.4 to 0.6 of the four highest measured constants, those of Nb₂O₅, SrTa₂O₆, LaLuO₃ and a bismuth borate.", "electronic_dielectric_constant": 5.34, "static_dielectric_constant": 20.3, "mean_born_charges_e": {"Al": 2.76, "Hf": 4.49, "N": -3.16, "O": -2.56, "Y": 3.8}}, "run_times": ["r²SCAN+rVV10 relaxation, perturbation theory with a field and Allen–Feldman sums in our DFT code (100 atoms): 912 s on 16 vCPUs (AMD EPYC)."]}